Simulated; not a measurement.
{"formula": "MgPd2Sn", "space_group": "Fm-3m", "property": "phonon spectrum", "method": {"name": "harmonic phonons by finite displacements in r²SCAN", "program": "The DFT code for the forces and phonopy 4.13 for the interpolation, with our own scripts for the force constants and sums", "known_error": "In our tests on crystals that r²SCAN makes metals without moments, the entropy at 298 K was typically 2% from the measured one and at worst 13% too low (13 crystals), the highest optical frequency at Γ, without any longitudinal shift, typically 4% and at worst 14% (14), and the zone's boundary wasn't tested."}, "notes": ["The force constants are from frozen waves at 6 distinct wavevectors, on a superlattice that is at least 12 Å across.", "The electrons are smeared by 0.15 eV, which weakens any anomaly that comes from the Fermi surface.", "The sums over the modes are given whether or not the crystal survives to each temperature, and leave out anharmonicity, thermal expansion and the electrons' part.", "The k-points can move a metal's low modes far: in our tests a denser mesh raised one by half in one metal, and made a large imaginary one real in another.", "An instability that the Fermi surface causes between the calculated wavevectors could be missed, as could a weak one to a uniform strain.", "The Debye temperature is that of a Debye spectrum with the same mean frequency, and can lie far from the usual one, which rests on the sound waves.", "The dispersion's lines are in the reciprocal axes of the conventional cell, and run from Γ up to the wave that doubles the primitive cell. A point with * is interpolated, which is least sure for the lowest branches, and can make a real mode imaginary.", "The values leave out spin–orbit coupling."], "values": {"has_imaginary_modes": false, "highest_frequency_cm-1": 256, "optical_frequencies_at_gamma_cm-1": [96, 96, 96, 150, 150, 150, 242, 242, 242], "frequencies_at_zone_boundary_cm-1": {"L": [55, 55, 68, 68, 90, 95, 151, 151, 152, 240, 240, 246], "X": [59, 59, 89, 89, 98, 118, 128, 140, 140, 244, 244, 256]}, "dispersion_cm-1": {"(ζ, 0, 0)": {"ζ = 0": [0, 0, 0, 96, 96, 96, 150, 150, 150, 242, 242, 242], "ζ = 1/4*": [35, 35, 50, 90, 90, 90, 150, 150, 150, 241, 243, 243], "ζ = 1/2": [61, 61, 80, 80, 84, 86, 145, 147, 147, 243, 244, 244], "ζ = 3/4*": [63, 63, 84, 84, 91, 108, 134, 142, 142, 244, 244, 252], "ζ = 1": [59, 59, 89, 89, 98, 118, 128, 140, 140, 244, 244, 256]}, "(ζ, ζ, 0)": {"ζ = 0": [0, 0, 0, 96, 96, 96, 150, 150, 150, 242, 242, 242], "ζ = 1/4*": [23, 48, 74, 83, 87, 87, 148, 149, 151, 240, 242, 244], "ζ = 1/2": [36, 68, 75, 78, 83, 96, 141, 149, 151, 239, 245, 248], "ζ = 3/4*": [52, 74, 80, 84, 96, 96, 132, 143, 150, 242, 246, 254], "ζ = 1": [59, 59, 89, 89, 98, 118, 128, 140, 140, 244, 244, 256]}, "(ζ, ζ, ζ)": {"ζ = 0": [0, 0, 0, 96, 96, 96, 150, 150, 150, 242, 242, 242], "ζ = 1/8*": [22, 22, 52, 90, 92, 92, 149, 151, 151, 242, 242, 242], "ζ = 1/4*": [39, 39, 79, 82, 82, 91, 146, 151, 151, 241, 241, 244], "ζ = 3/8*": [50, 50, 72, 72, 82, 101, 148, 151, 151, 240, 240, 245], "ζ = 1/2": [55, 55, 68, 68, 90, 95, 151, 151, 152, 240, 240, 246]}}, "density_of_states": {"bin_width_cm-1": 20, "percent_of_modes": [0, 2, 8, 18, 20, 2, 5, 20, 0, 0, 0, 1, 24]}, "mean_frequency_cm-1": 135, "mean_frequency_by_element_cm-1": {"Mg": 234, "Pd": 90, "Sn": 127}, "debye_temperature_of_the_mean_frequency_K": 260, "widest_gap_cm-1": 83, "branch_groups": [{"branches": 6, "range_cm-1": [0, 118], "kinetic_energy_percent": {"Pd": 85, "Sn": 13}}, {"branches": 3, "range_cm-1": [128, 156], "kinetic_energy_percent": {"Sn": 71, "Pd": 25}}, {"branches": 3, "range_cm-1": [239, 256], "kinetic_energy_percent": {"Mg": 92}}], "zero_point_energy_meV_per_atom": 25.2, "vibrational_free_energy_meV_per_atom": {"50 K": 24, "100 K": 18, "200 K": -6, "298 K": -42, "600 K": -196, "1000 K": -459}, "vibrational_entropy_J_per_K_mol_atoms": {"50 K": 6.0, "100 K": 16.0, "200 K": 30.3, "298 K": 39.7, "600 K": 56.7, "1000 K": 69.3}, "isochoric_heat_capacity_J_per_K_mol_atoms": {"50 K": 10.5, "100 K": 18.1, "200 K": 22.7, "298 K": 23.9, "600 K": 24.7, "1000 K": 24.8}, "isochoric_specific_heat_at_298_K_J_per_g_K": 0.268, "mean_on_site_force_constant_N_per_m": {"Mg": 81, "Pd": 59, "Sn": 126}, "rms_displacement_along_one_axis_at_298_K_Å": {"Mg": 0.097, "Pd": 0.112, "Sn": 0.087}, "rms_displacement_along_one_axis_at_0_K_Å": {"Mg": 0.057, "Pd": 0.045, "Sn": 0.037}}, "structure": {"cell": {"a": 6.44}, "sites": [["Mg", "4a", 0, 0, 0], ["Pd", "8c", 0.25, 0.25, 0.25], ["Sn", "4b", 0.5, 0.5, 0.5]], "relaxed_in": "r²SCAN", "starting_structure": "a calculated one from the Open Quantum Materials Database"}, "ground_state": {"method": "r²SCAN", "program": "dft", "energy_above_hull_meV_per_atom": 0, "magnetic_order": "none"}, "notes_on_the_results": {"notes": ["The zone's boundary is listed only where a wave doubles the cell. The softest mode there has 72% of its kinetic energy on Pd and 28% on Sn, and moves the atoms mostly across the wavevector. Pd moves furthest."]}, "run_times": {"this_property": ["r²SCAN single point (4 atoms, 3,456 k-points): 15 s on 4 vCPUs (Intel Xeon).", "r²SCAN single point, 11 runs: from 27 s (4 atoms, 3,456 k-points) to 4.6 min (16 atoms, 864 k-points) on 16 vCPUs (Intel Xeon), summing to 23 min.", "phonopy, phonon spectrum and thermal properties from given force constants (4 atoms): 2 s on 4 vCPUs (AMD EPYC).", "phonopy, phonon density of states from given force constants (4 atoms): 2 s on 4 vCPUs (AMD EPYC).", "phonopy, phonon dispersion from given force constants (4 atoms): 2 s on 4 vCPUs (AMD EPYC).", "Together these used 6.2 vCPU-hours."]}}